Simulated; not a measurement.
{"formula": "Rb3Nd2PmS6", "space_group": "C2/m", "property": "Bader charges", "method": {"name": "r²SCAN+rVV10, with Bader's analysis of the density", "program": "our DFT code", "known_error": "In our tests on ten compounds of lanthanides with 4f in the core, our DFT code's charge on the lanthanide was 0.03 to 0.08 e higher than VASP's, and no other element's differed by more."}, "notes": ["A Bader charge is not an oxidation state: in a salt it's usually smaller, and in an alloy it also counts how the atoms share the space.", "Our own script averages the atoms' charges, and gives any maximum of the density on a bond between two like atoms of a non-metal or metalloid to those atoms.", "The remaining notes are on the crystal's structure and ground state.", "Nd and Pm are calculated as trivalent, with their 4f electrons held in the core, so those moments and levels are left out. Their PAW files are pslibrary's, regenerated with an added f projector that was set by agreement with VASP.", "The gap in r²SCAN+rVV10 is usually too narrow, but the 4f levels that are left out, above all Pr's and Tb's, can really lie inside a wide gap, and make the real one narrower still."], "structure": {"cell": {"a": 7.244, "b": 12.547, "c": 8.003, "beta": 107.57}, "sites": [["Rb", "2a", 0, 0, 0], ["Rb", "4g", 0, 0.3328, 0], ["Nd", "4h", 0, 0.1665, 0.5], ["Pm", "2d", 0, 0.5, 0.5], ["S", "4i", 0.2352, 0, 0.7], ["S", "8j", 0.2322, 0.3343, 0.6996]], "relaxed_in": "r²SCAN+rVV10", "starting_structure": "a calculated one from the Alexandria database"}, "values": {"mean_charges_e": {"Rb": 0.8, "Nd": 1.96, "Pm": 1.96, "S": -1.38}, "mean_basin_volumes_Å3": {"Rb": 27.8, "Nd": 19.3, "Pm": 18.7, "S": 34.3}}, "ground_state": {"method": "r²SCAN+rVV10", "program": "our DFT code", "energy_above_hull_meV_per_atom": 0, "magnetic_order_without_4f_moments": "none"}, "run_times": {"this_property": ["Our DFT code, r²SCAN+rVV10 single point with Bader charges (12 atoms, 108 k-points): 16 s on 16 vCPUs (Intel Xeon)."]}}